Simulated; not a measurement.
{"formula": "K2Ca3Br8", "space_group": "C2/m", "property": "refractive index and optical absorption", "method": {"name": "r²SCAN+rVV10 by independent particles, moved to HSE06's gap, without excitons, local fields, phonons or spin–orbit coupling", "program": "dft", "known_error": "In our tests on 54 crystals with direct gaps over 1.2 eV, it missed the refractive index measured below the gap by 3% on average, while Abbe numbers were about a quarter too high, and absorption near the edge was often only half the measured."}, "notes": ["The onsets rest on HSE06's gap, which is too narrow in such halides, and leave out excitons, which lower a real edge and so take back part of that error. In our tests on five, that gap lay from 1.5 eV under the measured edge of absorption to 0.3 above it.", "The remaining notes are on the crystal's structure and ground state.", "The gap of a halide in r²SCAN+rVV10 is typically 25 to 35% too narrow, by our tests."], "caution": "Some of these results are doubtful; see the notes after them.", "structure": {"cell": {"a": 15.746, "b": 8.516, "c": 7.31, "beta": 108.66}, "sites": [["K", "4i", 0.2653, 0, 0.8375], ["Ca", "2a", 0, 0, 0], ["Ca", "4h", 0, 0.2598, 0.5], ["Br", "4i", 0.1054, 0, 0.408], ["Br", "4i", 0.3842, 0, 0.5518], ["Br", "8j", 0.1084, 0.2329, 0.8993]], "relaxed_in": "r²SCAN+rVV10", "starting_structure": "a calculated one from the Open Quantum Materials Database"}, "values": {"refractive_index_at_long_wavelengths": 1.67, "electronic_permittivity": 2.8, "refractive_index_at_589_nm": 1.7, "birefringence_at_long_wavelengths": 0.007, "birefringence_at_589_nm": 0.008, "abbe_number": 36, "onset_of_direct_absorption_at_1_per_μm_eV": 5.99, "onset_above_band_gap_eV": 0.14, "onset_of_direct_absorption_at_10_per_μm_eV": 6.45, "direct_absorption_at_589_nm_per_μm": 0, "efficiency_of_an_ideal_solar_cell_0.5_μm_thick_by_direct_absorption_percent": 0.0}, "ground_state": {"method": "r²SCAN+rVV10", "program": "dft", "energy_above_hull_meV_per_atom": 25, "magnetic_order": "none"}, "notes_on_the_results": {"notes": ["Every transition is moved up by 0.63 eV, which makes the least direct gap 5.95 eV, as in HSE06. The band gap in HSE06 is 5.85 eV, and without phonons nothing is absorbed between the two.", "The transition across r²SCAN+rVV10's least direct gap, at Γ, is allowed: its Kane energy 2|p|²/m is 1.97 eV, as a mean over polarisations. Another strong transition lies only 0.06 eV higher, and isn't counted.", "The polarisations' onsets lie close together: their spread, from where one reaches 1 per μm to where all do, is 0.06 eV.", "Up to 13 eV, the mean ε₂, smoothed by 0.1 eV, has peaks of 4.0 at 7.3 eV, 4.3 at 8.6 eV and 2.4 at 11.9 eV.", "Spin–orbit coupling, which is left out, narrows the band gap by 0.06 eV, and may move the onsets by as much."]}, "run_times": {"this_property": ["HSE06 single point with band energies (13 atoms, 16 k-points, bands at 5 k-points): 15 s on 16 vCPUs (AMD EPYC).", "r²SCAN+rVV10 single point with independent-particle optics (13 atoms, 48 k-points, 24-point k-mesh for the optics, 146 bands, k·p interpolation between the k-points): 74 s on 4 vCPUs (AMD EPYC).", "r²SCAN+rVV10 single point with independent-particle optics (13 atoms, 48 k-points, 1 k-point for the optics, 58 empty bands): 39 s on 4 vCPUs (Intel Xeon).", "Together these used 12 vCPU-minutes."]}}